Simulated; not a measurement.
{"material": "amorphous Hf₀.₇Ta₀.₃O₂.₁₅ on 4H-SiC", "family": "amorphous insulators on GaN and silicon carbide", "design": {"channel": "4H-SiC", "host": "Hf", "guest": "Ta", "share": 0.3, "nitrogen": 0}, "what": "one cell of amorphous Hf₀.₇Ta₀.₃O₂.₁₅", "formula": "Hf23Ta10O71", "method": "Quenched from the melt with the learned potential PET-MAD, which also gave the vibrations, and relaxed with its cell in r²SCAN (our DFT code). The gap with vibrations is from one snapshot, so its difference from the gap at rest is noisy. A gap is at Γ. It passes over one filled level for every 20 anions, and up to as many empty ones that are spread over fewer than ten atoms. The optical permittivity is from r²SCAN in VASP.", "check_against_measurements": {"summary": "Barriers for holes were compared with 18 photoemission values from three groups, mostly of simple oxides on GaN. A change of insulator within one group's values was 0.63 eV off, against 1.03 eV for predicting no change, but among the metal oxides alone it was hardly better than predicting no change. Barriers for electrons failed the same check (1.6 eV off, no better than no change), and oxynitrides, the interface's own dipole and the other properties are unchecked.", "properties": {"barrier for holes": {"bar": "missed, with an error in a change of 0.63 eV, where 0.5 was allowed and predicting no change gives 1.03", "least_change_taken_as_resolved": "0.65 eV"}}, "failed": {"barrier for electrons": "an error in a change of 1.63 eV, against a bar of 0.50 and 1.60 for predicting no change"}}, "known_limit": "Against 12 measured cases on GaN and SiC, ten of this method's conduction edges were within about 0.8 eV, as often high as low. MgO's was about 3 eV too low, and that of an oxide of Al and Ti 1.5 eV too high. So a change in the barrier for electrons between insulators was no better than predicting none.", "caveats": ["By our own rule, a cell is partly crystallised if its cations' strongest Bragg peak is over half a perfect crystal's. Glassy ones have 0.15 to 0.4 of it, and some lie between.", "The hybrid's gaps of these glasses can miss those of real films by about 2 eV either way. Silica's is 9.9 eV against a measured 8.9 (Afanas'ev and Stesmans, 2000), and MgO's barriers on GaN are 2.3 eV for holes and 0.1 for electrons, against a measured 1.2 and 2.8 (Supardan and colleagues, 2019)."], "quench_ps": 14.1, "partly_crystallised": false, "density_g_cm3": 8.316, "optical_permittivity_zz": 4.098, "gap_ev": {"r2scan": 4.321, "hse06": 5.425, "dielectric_dependent_pbe0": 6.136, "dielectric_dependent_pbe0_with_vibrations": 5.64}, "cations": {"Hf": {"anions_around": 6.522, "median_bond_angstrom": 2.12}, "Ta": {"anions_around": 5.6, "median_bond_angstrom": 1.973}}, "largest_force_left_ev_angstrom": 0.044, "structure_from_learned_potential": {"lattice_angstrom": [[11.223, 0.0, 0.0], [0.0, 11.223, 0.0], [0.0, 0.0, 11.223]], "sites_fractional": [["O", 0.1834, 0.4145, 0.04], ["O", 0.4192, 0.2504, 0.1316], ["O", 0.5554, 0.087, 0.3117], ["O", 0.2912, 0.7594, 0.1332], ["O", 0.3264, 0.0129, 0.5784], ["O", 0.9717, 0.3018, 0.2452], ["O", 0.8483, 0.2468, 0.0477], ["O", 0.3078, 0.5643, 0.9503], ["Hf", 0.6018, 0.4778, 0.8004], ["O", 0.3477, 0.027, 0.2393], ["Hf", 0.2384, 0.5846, 0.1183], ["O", 0.1215, 0.1359, 0.5167], ["O", 0.9092, 0.1921, 0.8179], ["Ta", 0.8272, 0.3205, 0.8833], ["Ta", 0.2879, 0.4039, 0.8867], ["O", 0.4707, 0.572, 0.4905], ["Hf", 0.2232, 0.8915, 0.2385], ["O", 0.3049, 0.2636, 0.6423], ["O", 0.1907, 0.7549, 0.9296], ["O", 0.0749, 0.795, 0.2897], ["Hf", 0.1186, 0.2934, 0.6324], ["Hf", 0.0767, 0.1841, 0.3496], ["Hf", 0.3167, 0.8768, 0.9633], ["O", 0.521, 0.8621, 0.2979], ["O", 0.449, 0.1072, 0.7853], ["O", 0.4267, 0.3406, 0.401], ["Hf", 0.799, 0.3576, 0.2814], ["O", 0.6927, 0.9332, 0.1542], ["O", 0.495, 0.8533, 0.0124], ["O", 0.4905, 0.8325, 0.5388], ["Hf", 0.5043, 0.1961, 0.9299], ["O", 0.1555, 0.3704, 0.7955], ["O", 0.3053, 0.2329, 0.9348], ["O", 0.9169, 0.1033, 0.4058], ["O", 0.471, 0.3732, 0.8846], ["O", 0.232, 0.988, 0.838], ["Hf", 0.5178, 0.0, 0.1574], ["O", 0.918, 0.0124, 0.1691], ["O", 0.2846, 0.8534, 0.4025], ["Hf", 0.5599, 0.7794, 0.8629], ["O", 0.0047, 0.9071, 0.5044], ["O", 0.1853, 0.2286, 0.203], ["O", 0.1978, 0.9787, 0.0715], ["Ta", 0.6805, 0.803, 0.2797], ["Hf", 0.9693, 0.6295, 0.2652], ["Hf", 0.8523, 0.3976, 0.566], ["Hf", 0.9399, 0.9294, 0.3241], ["O", 0.0622, 0.6278, 0.8078], ["O", 0.7585, 0.9385, 0.3787], ["O", 0.6728, 0.2048, 0.8438], ["Ta", 0.5659, 0.6906, 0.5438], ["O", 0.1142, 0.1324, 0.7301], ["Hf", 0.0331, 0.3176, 0.0762], ["Ta", 0.4649, 0.3683, 0.2424], ["O", 0.6583, 0.9081, 0.798], ["O", 0.6502, 0.6791, 0.172], ["O", 0.2029, 0.7595, 0.644], ["O", 0.6974, 0.4204, 0.9549], ["O", 0.5488, 0.405, 0.6493], ["O", 0.6853, 0.7046, 0.4284], ["O", 0.0255, 0.4584, 0.6011], ["O", 0.615, 0.1201, 0.0554], ["Ta", 0.0101, 0.7099, 0.9414], ["Hf", 0.7284, 0.5731, 0.0544], ["O", 0.3784, 0.5006, 0.1979], ["O", 0.0016, 0.8731, 0.9369], ["O", 0.7563, 0.183, 0.2506], ["O", 0.8452, 0.669, 0.9673], ["O", 0.9416, 0.2547, 0.5958], ["Hf", 0.7565, 0.0506, 0.7771], ["Ta", 0.1094, 0.5003, 0.4515], ["O", 0.6012, 0.6498, 0.7066], ["O", 0.8363, 0.0333, 0.9475], ["O", 0.7824, 0.0845, 0.601], ["O", 0.5973, 0.6175, 0.9286], ["O", 0.4029, 0.0525, 0.0153], ["O", 0.3892, 0.7804, 0.8155], ["Ta", 0.7859, 0.0849, 0.1016], ["O", 0.5637, 0.0673, 0.527], ["O", 0.0559, 0.6417, 0.0957], ["Hf", 0.3985, 0.4183, 0.567], ["O", 0.9284, 0.9765, 0.7392], ["Ta", 0.2994, 0.0952, 0.7132], ["O", 0.8566, 0.7685, 0.2611], ["O", 0.1071, 0.0166, 0.3018], ["O", 0.1417, 0.3341, 0.4408], ["O", 0.3368, 0.5048, 0.7386], ["O", 0.0936, 0.1675, 0.0014], ["Hf", 0.1403, 0.7967, 0.4906], ["Hf", 0.7049, 0.1095, 0.4266], ["Ta", 0.2608, 0.1412, 0.0814], ["Hf", 0.244, 0.6627, 0.7812], ["O", 0.0311, 0.6559, 0.4517], ["Hf", 0.4463, 0.9795, 0.4356], ["O", 0.6271, 0.4064, 0.2215], ["O", 0.1321, 0.5332, 0.278], ["O", 0.8518, 0.5116, 0.1771], ["O", 0.2511, 0.5308, 0.5208], ["O", 0.7461, 0.3056, 0.4499], ["Hf", 0.9664, 0.0665, 0.587], ["O", 0.952, 0.4123, 0.9427], ["Hf", 0.0287, 0.0396, 0.876], ["O", 0.9009, 0.4752, 0.4003], ["O", 0.7772, 0.4211, 0.7352]]}, "structure_after_r2scan": {"lattice_angstrom": [[11.206, -0.199, 0.129], [-0.199, 11.278, -0.038], [0.129, -0.038, 11.145]], "sites_fractional": [["O", 0.1856, 0.4155, 0.0421], ["O", 0.4264, 0.2532, 0.1254], ["O", 0.5525, 0.0787, 0.316], ["O", 0.2879, 0.7629, 0.1301], ["O", 0.3214, 0.013, 0.5789], ["O", 0.9724, 0.3028, 0.2432], ["O", 0.8462, 0.2471, 0.0481], ["O", 0.3087, 0.5682, 0.9484], ["Hf", 0.6061, 0.4787, 0.7999], ["O", 0.3434, 0.0322, 0.2254], ["Hf", 0.24, 0.5866, 0.1202], ["O", 0.1228, 0.141, 0.5133], ["O", 0.9052, 0.195, 0.8123], ["Ta", 0.8272, 0.3203, 0.8838], ["Ta", 0.2928, 0.4058, 0.8883], ["O", 0.474, 0.5723, 0.4879], ["Hf", 0.2192, 0.8936, 0.236], ["O", 0.3046, 0.2668, 0.6369], ["O", 0.1897, 0.7537, 0.9242], ["O", 0.0712, 0.7973, 0.2927], ["Hf", 0.1193, 0.2964, 0.6321], ["Hf", 0.0757, 0.1869, 0.3474], ["Hf", 0.3153, 0.8771, 0.9576], ["O", 0.5167, 0.8574, 0.2984], ["O", 0.4457, 0.1177, 0.7822], ["O", 0.4281, 0.3428, 0.3957], ["Hf", 0.8013, 0.3573, 0.2809], ["O", 0.6911, 0.9308, 0.1518], ["O", 0.4906, 0.8531, 0.0144], ["O", 0.4865, 0.8285, 0.5457], ["Hf", 0.5056, 0.1978, 0.9325], ["O", 0.1614, 0.3724, 0.7961], ["O", 0.3031, 0.2329, 0.9364], ["O", 0.9162, 0.1037, 0.4063], ["O", 0.4725, 0.3732, 0.8837], ["O", 0.2288, 0.9889, 0.8346], ["Hf", 0.5148, 0.9964, 0.1549], ["O", 0.9161, 0.015, 0.1715], ["O", 0.2814, 0.8603, 0.4003], ["Hf", 0.5592, 0.7739, 0.8679], ["O", 0.0002, 0.9099, 0.5059], ["O", 0.1896, 0.23, 0.2009], ["O", 0.1918, 0.9749, 0.0661], ["Ta", 0.6767, 0.8037, 0.2783], ["Hf", 0.9687, 0.6304, 0.2697], ["Hf", 0.854, 0.3962, 0.5669], ["Hf", 0.9377, 0.9294, 0.3251], ["O", 0.0631, 0.6186, 0.8077], ["O", 0.7557, 0.9395, 0.3776], ["O", 0.673, 0.2022, 0.845], ["Ta", 0.5662, 0.6921, 0.5481], ["O", 0.1124, 0.1355, 0.73], ["Hf", 0.0336, 0.3153, 0.0716], ["Ta", 0.4667, 0.3737, 0.2366], ["O", 0.658, 0.9051, 0.8038], ["O", 0.6448, 0.6762, 0.1749], ["O", 0.203, 0.7589, 0.6439], ["O", 0.6943, 0.4161, 0.9552], ["O", 0.5566, 0.408, 0.6442], ["O", 0.6847, 0.7107, 0.4305], ["O", 0.0263, 0.4594, 0.604], ["O", 0.6159, 0.1165, 0.0562], ["Ta", 0.0094, 0.7023, 0.9413], ["Hf", 0.7223, 0.564, 0.0627], ["O", 0.3815, 0.5027, 0.1921], ["O", 0.9979, 0.8645, 0.9311], ["O", 0.7548, 0.1822, 0.2519], ["O", 0.8453, 0.6569, 0.972], ["O", 0.9425, 0.2562, 0.5918], ["Hf", 0.7561, 0.0502, 0.7795], ["Ta", 0.1145, 0.5052, 0.4558], ["O", 0.6056, 0.6508, 0.7089], ["O", 0.8401, 0.0336, 0.9484], ["O", 0.7819, 0.0815, 0.6025], ["O", 0.5997, 0.6145, 0.933], ["O", 0.4035, 0.052, 0.0088], ["O", 0.3918, 0.7787, 0.8135], ["Ta", 0.7858, 0.0835, 0.1039], ["O", 0.5641, 0.0642, 0.5353], ["O", 0.0572, 0.641, 0.0968], ["Hf", 0.4049, 0.4184, 0.5668], ["O", 0.9257, 0.9773, 0.7398], ["Ta", 0.2969, 0.1002, 0.7126], ["O", 0.8545, 0.7661, 0.2636], ["O", 0.1063, 0.0193, 0.2997], ["O", 0.1363, 0.3401, 0.436], ["O", 0.3488, 0.506, 0.7394], ["O", 0.0896, 0.1634, 0.0023], ["Hf", 0.1375, 0.8049, 0.4954], ["Hf", 0.7049, 0.1084, 0.4296], ["Ta", 0.2595, 0.1369, 0.0804], ["Hf", 0.2441, 0.6584, 0.7775], ["O", 0.0367, 0.6578, 0.4579], ["Hf", 0.4486, 0.973, 0.4434], ["O", 0.6317, 0.412, 0.2153], ["O", 0.1359, 0.5421, 0.2808], ["O", 0.8524, 0.5118, 0.1791], ["O", 0.2552, 0.5263, 0.53], ["O", 0.7472, 0.3027, 0.4505], ["Hf", 0.9655, 0.0691, 0.5876], ["O", 0.956, 0.4108, 0.9415], ["Hf", 0.0278, 0.0331, 0.877], ["O", 0.9023, 0.4779, 0.401], ["O", 0.7802, 0.4206, 0.7369]]}, "run_times": ["r²SCAN and HSE06 on the channel's crystal in our DFT code (8 atoms): 8 s on 16 vCPUs (Intel Xeon).", "melt, quench and vibrations of the glass with PET-MAD, 6 runs (104 atoms): 1,465 to 3,469 s each on 4 vCPUs (AMD EPYC, Intel Xeon).", "r²SCAN relaxation of the glass in our DFT code, 6 runs (104 atoms): 164 to 480 s each on 16 vCPUs (AMD EPYC).", "levels of the glass in our DFT code, once with HSE06 and twice with dielectric-dependent PBE0, 6 runs (104 atoms): 425 to 805 s each on 16 vCPUs (AMD EPYC, Intel Xeon).", "melt and quench of the insulator on the channel with PET-MAD, 10 runs (265 atoms): 1,236 to 1,902 s each on 16 vCPUs (AMD EPYC).", "r²SCAN relaxation of the stack in our DFT code, 10 runs (361 atoms): 181 to 518 s each on 16 vCPUs (AMD EPYC)."]}